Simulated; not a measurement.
{"formula": "Na3PaS4", "space_group": "Cmmm", "property": "band gap", "method": {"name": "HSE06, without phonons or spin–orbit coupling, but for the values that name the coupling", "program": "dft", "known_error": "In our three tests on gaps that end in an empty f level, HSE06 without spin–orbit coupling lay 0 to 1.1 eV above the measured optical gap."}, "notes": ["HSE06's band edges were sought on its k-mesh, at points where the ground state's bands lie at or near their edges, and where its own levels pointed to a narrower gap. So a place that symmetry doesn't fix is usually taken from those bands, and is only rough.", "The change that spin–orbit coupling makes to the gap is from HSE06 made self-consistent with it.", "Coordinates of k are in the reciprocal axes of the conventional cell.", "The remaining notes are on the crystal's structure and ground state.", "Few compounds of Pa have been made, so a missing competing phase is likelier than usual."], "caution": "The crystal's structure or ground state is in some doubt; see the notes after the results.", "structure": {"cell": {"a": 8.052, "b": 11.171, "c": 4.074}, "sites": [["Na", "2a", 0, 0, 0], ["Na", "4f", 0.25, 0.25, 0.5], ["Pa", "2b", 0.5, 0, 0], ["S", "4h", 0.2743, 0, 0.5], ["S", "4i", 0, 0.2714, 0]], "relaxed_in": "r²SCAN", "starting_structure": "a calculated one from the Open Quantum Materials Database"}, "values": {"band_gap_eV": 2.79, "gap_type": "indirect", "valence_top_at": "near k = (0, 0.6, 0)", "conduction_bottom_at": "zone-boundary point k = (0, 1, 0.5)", "least_direct_gap_eV": 2.89, "least_direct_gap_at": "zone-boundary point k = (0, 1, 0.5)", "band_gap_with_spin_orbit_eV": 2.62, "least_direct_gap_with_spin_orbit_eV": 2.73}, "ground_state": {"method": "r²SCAN", "program": "dft", "energy_above_hull_meV_per_atom": 29, "band_gap_eV": 1.83, "band_gap_with_spin_orbit_eV": 1.63, "magnetic_order": "none"}, "notes_on_the_results": {"notes": ["The remaining notes are on the crystal's structure and ground state.", "The crystal lies 29 meV per atom above another structure of this formula, one built by analogy with a form of Li₃PaS₄, in space group P2/c."]}, "run_times": {"this_property": ["HSE06 single point with band energies, 2 runs (8 atoms): 14 s (16 k-points, bands at 1 k-point) and 43 s (54 k-points, bands at 7 k-points) on 16 vCPUs (AMD EPYC).", "HSE06+SOC single point with band energies (8 atoms, 16 k-points, bands at 1 k-point): 62 s on 16 vCPUs (AMD EPYC).", "Together these used 32 vCPU-minutes."]}}